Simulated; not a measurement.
{"formula": "LaPd4Si2", "space_group": "P4_2/mnm", "property": "Bader charges", "method": {"name": "r²SCAN, with Bader's analysis of the density", "program": "our DFT code", "known_error": "In our tests on over 100 crystals, our DFT code's and VASP's mean charges of an element differed by 0.01 e in the median, and by about 0.3 e at most, in perchlorates, where our DFT code's match a calculation with all the electrons."}, "notes": ["A Bader charge is not an oxidation state: in a salt it's usually smaller, and in an alloy it also counts how the atoms share the space.", "Our own script averages the atoms' charges, and gives any maximum of the density on a bond between two like atoms of a non-metal or metalloid to those atoms.", "Electrons between the atoms, as in an electride, count as an atom's unless the density has a maximum there."], "values": {"mean_charges_e": {"La": 1.57, "Pd": -0.53, "Si": 0.27}, "mean_basin_volumes_Å3": {"La": 20.1, "Pd": 17.8, "Si": 14.0}}, "structure": {"cell": {"a": 7.94, "c": 3.781}, "sites": [["La", "2a", 0, 0, 0], ["Pd", "8i", 0.1706, 0.5822, 0], ["Si", "4f", 0.2751, 0.2751, 0]], "relaxed_in": "r²SCAN", "starting_structure": "a calculated one from the Alexandria database"}, "ground_state": {"method": "r²SCAN", "program": "our DFT code", "energy_above_hull_meV_per_atom": 49, "magnetic_order": "none"}, "run_times": {"this_property": ["Our DFT code, r²SCAN single point with Bader charges (14 atoms, 400 k-points): 36 s on 4 vCPUs (AMD EPYC)."]}}